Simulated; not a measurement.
{"formula": "ScRuGa", "space_group": "P-62m", "property": "electric field gradients and quadrupole couplings", "method": {"name": "r²SCAN", "program": "dft", "known_error": "In our tests on 74 crystals, 83 quadrupole couplings of various elements lay typically 10% from the measured ones, and within 25% four times in five, though small ones can be far off."}, "notes": ["The gradients are for atoms at rest. Vzz is the tensor's principal value of largest size. A coupling is the size of eQVzz/h, for the isotope's tabulated quadrupole moment Q (Stone, IAEA, INDC(NDS)-0833, 2021). A site's number counts its element's sites in the structure's order."], "caution": "Some of these results are doubtful; see the notes after them.", "structure": {"cell": {"a": 7.125, "c": 3.319}, "sites": [["Sc", "3f", 0.3815, 0, 0], ["Ru", "3g", 0.7339, 0, 0.5], ["Ga", "1a", 0, 0, 0], ["Ga", "2d", "1/3", "2/3", 0.5]], "relaxed_in": "r²SCAN", "starting_structure": "a guess, made by putting other elements into another crystal's structure, and relaxing or resizing it with learned potentials"}, "values": {"sites": {"Sc": {"Vzz_1e21_V_per_m2": -2.19, "asymmetry": 0.86, "isotope": "45Sc", "quadrupole_coupling_size_MHz": 11.6, "highest_NQR_line_MHz": 2.3}, "Ru": {"Vzz_1e21_V_per_m2": 4.61, "asymmetry": 0.2, "isotope": "101Ru", "quadrupole_coupling_size_MHz": 51.3, "highest_NQR_line_MHz": 15.3}, "Ga1": {"Vzz_1e21_V_per_m2": 0.56, "asymmetry": 0.0, "Vzz_axis": "along c", "isotope": "69Ga", "quadrupole_coupling_size_MHz": 2.31, "highest_NQR_line_MHz": 1.16}, "Ga2": {"Vzz_1e21_V_per_m2": 13.7, "asymmetry": 0.0, "Vzz_axis": "along c", "isotope": "69Ga", "quadrupole_coupling_size_MHz": 56.6, "highest_NQR_line_MHz": 28.3}}}, "ground_state": {"method": "r²SCAN", "program": "dft", "energy_above_hull_meV_per_atom": 0, "magnetic_order": "none"}, "notes_on_the_results": {"notes": ["By Löwdin's projections, Ga1's p orbital along the axis of Vzz holds 0.77 electrons, and the two across it 0.87 each on average; Ga2's p orbital along the axis of Vzz holds 0.70 electrons, and the two across it 0.93 each on average. These counts move charge from anions to cations, so they compare only between sites with like neighbours, and to about 0.03 electron. In our tests such counts followed large changes of a gradient, but not always those of about 10%.", "At Sc and Ru, a coarser mesh of k-points may change the gradient by up to a quarter, or by 0.04 × 10²¹ V/m² where it is small.", "Where the asymmetry is near 1, Vzz's sign and axis say little.", "The remaining notes are on the crystal's structure and ground state.", "Learned potentials relaxed some other structures of this formula and put them higher, and DFT didn't calculate them, so one may still be lower."]}, "run_times": {"this_property": ["r²SCAN single point with electric field gradients (9 atoms, 3,600 k-points): 34 s on 16 vCPUs (Intel Xeon).", "r²SCAN single point with electric field gradients (9 atoms, 1,539 k-points): 70 s on 4 vCPUs (Intel Xeon).", "r²SCAN single point (9 atoms, 735 k-points): 53 s on 4 vCPUs (Intel Xeon).", "Together these used 17 vCPU-minutes."]}}